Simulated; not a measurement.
{"material": "amorphous Ge₄₈Se₃₈Te₁₄", "family": "selector and phase-change alloys", "design": {"base": "Ge", "second": "Te", "second_percent": 14, "third": "Se", "third_percent": 38, "fourth": null, "fourth_percent": 0}, "nominal_atomic_percent": {"Ge": 48.0, "Se": 38.0, "Te": 14.0}, "method": "One cell of this glass, which learned potentials quenched from the melt and DFT then relaxed. One cell's values scatter about the glass's. The melts were cooled under a load, which was chosen to bring six trial glasses near their measured densities. So fast a quench leaves more disorder than a real glass has, and the composition may really crystallise or unmix. VASP then calculated the cells in r²SCAN+rVV10 at one k-point, without spin. A cell counts as relaxed if no force is over 0.15 eV/Å. A learned potential proposes how the ions follow a strain or a field, and directions in which it slides are pinned. That can leave one cell's modulus a fifth too high. The moduli are Voigt's averages, an upper bound. Neighbours are counted within 0.4 Å of the sum of their covalent radii but not across four-membered rings, and their means are over the atoms. The mean bond length averages each kind of bond's median. The formation energy is from the elements' crystals and molecules, whose runs had their own cutoff and k-meshes, with no correction. The electrons' responses are plain r²SCAN's. The spectrum is of independent electrons on a finer mesh, with the empty bands raised by HSE06's shift. Tauc's line is fitted where α is 100,000 to 400,000 per cm. The index is at 1550 nm, from that spectrum alone. The index leaves out the defects' absorption, below the Tauc gap or under 0.25 eV in r²SCAN. A nearly gapless cell's index can be a fifth from the others'.", "check_against_measurements": {"summary": "Against measurements on chalcogenide films and glasses, this method's mean error, and its root-mean-square error in a change, were: density 3% low and 4% (32 cases, and 1 with no value); Young's modulus 14% low and 20% (32 cases); index 7% high and 11% (18 cases); dielectric constant κ 4% high and 24% (8 cases, and 2 with no value); Tauc gap 22% low and 29% (27 cases). Over amorphous materials of all sorts, they were 1% high and 2% for 50 bond lengths, and 1% high and 13% for 53 coordination numbers. Between like materials the Tauc gap did no better than predicting no change. There were too few cases to judge dielectric constant κ. No formation energy or thermal conductivity was compared.", "properties": {"density": {"bar": "met", "least_change_taken_as_resolved": "10%"}, "Young's modulus": {"bar": "missed, with an error in a change of 20%, against a bar of 13% and 44% for predicting no change", "least_change_taken_as_resolved": "22%"}, "refractive index": {"bar": "missed, with an error in a change of 11%, against a bar of 3.5% and 22% for predicting no change", "least_change_taken_as_resolved": "13%"}, "mean bond length": {"bar": "missed, with an error in a change of 2.7% among films, against a bar of 2% and 22% for predicting no change", "least_change_taken_as_resolved": "4%"}, "mean coordination number": {"bar": "missed, with an error in a change of 13% (15% among films), against a bar of 10% and 69% for predicting no change", "least_change_taken_as_resolved": "17%"}}, "failed": {"Tauc gap, between like materials": "an error in a change of 29%, against a bar of 9% and 24% for predicting no change"}}, "atoms_in_the_cell": {"Ge": 48, "Se": 38, "Te": 14}, "density_g_per_cm3": 5.054, "youngs_modulus_gpa": 32.4, "mean_coordination": 2.96, "mean_bond_length_angstrom": 2.562, "formation_energy_ev_per_atom": -0.079, "bulk_modulus_gpa": 23.856, "shear_modulus_gpa": 12.72, "failures": [], "structure_from_the_learned_potential": {"cubic_cell_side_angstrom": 13.893, "positions_angstrom": {"Ge": [[3.013, 4.264, 1.464], [0.276, 12.186, 9.486], [9.707, 3.093, 10.871], [4.402, 2.068, 1.615], [10.048, 9.152, 9.37], [0.371, 3.871, 4.455], [13.191, 0.641, 6.205], [13.15, 1.444, 10.073], [8.989, 7.068, 10.221], [12.825, 10.856, 7.257], [3.889, 9.046, 7.125], [8.187, 10.478, 0.529], [13.086, 12.303, 3.16], [1.037, 1.179, 12.658], [7.979, 3.813, 9.119], [4.506, 11.908, 10.316], [11.304, 9.591, 3.539], [10.556, 6.889, 0.645], [3.124, 12.206, 5.263], [12.016, 2.831, 5.434], [5.138, 0.523, 3.427], [11.605, 10.675, 0.435], [0.467, 2.031, 2.303], [3.411, 5.782, 4.861], [1.489, 10.014, 12.079], [3.03, 6.267, 11.062], [10.787, 9.352, 7.064], [6.648, 11.063, 9.042], [10.243, 13.764, 8.497], [7.188, 6.442, 4.552], [0.791, 11.982, 1.201], [6.761, 11.197, 3.431], [13.155, 6.969, 10.095], [4.474, 12.875, 13.832], [13.744, 7.663, 5.408], [12.256, 0.65, 2.064], [5.129, 9.345, 13.22], [9.429, 2.984, 0.951], [6.528, 0.579, 8.346], [5.127, 1.975, 10.878], [7.185, 8.662, 5.899], [3.089, 2.736, 12.189], [1.616, 6.447, 6.496], [3.995, 3.512, 8.115], [8.099, 2.777, 3.05], [6.304, 6.21, 2.153], [8.047, 6.168, 0.143], [11.065, 5.502, 3.835]], "Se": [[0.817, 13.589, 4.549], [8.764, 4.492, 4.728], [5.688, 4.223, 9.938], [0.696, 0.516, 8.181], [5.322, 9.793, 4.854], [11.224, 4.45, 1.452], [11.477, 12.808, 6.35], [5.834, 1.074, 13.878], [12.89, 9.11, 1.602], [6.958, 12.516, 7.145], [13.103, 12.149, 13.239], [1.965, 0.326, 1.028], [2.396, 10.294, 0.523], [7.181, 0.684, 10.671], [3.866, 9.59, 11.048], [6.247, 8.773, 8.226], [2.782, 3.526, 4.31], [7.857, 3.875, 13.27], [4.158, 0.496, 5.567], [4.631, 12.243, 2.477], [0.212, 10.004, 5.264], [0.742, 3.877, 0.714], [4.12, 4.688, 13.157], [11.878, 13.168, 10.308], [6.504, 11.46, 12.927], [9.808, 7.532, 3.019], [0.49, 4.436, 6.9], [10.788, 1.459, 3.804], [7.539, 0.575, 3.768], [12.185, 9.253, 10.442], [4.168, 1.026, 8.797], [8.996, 10.212, 5.696], [8.887, 11.126, 10.008], [8.4, 5.975, 8.189], [6.823, 9.186, 1.929], [5.912, 3.769, 2.764], [5.411, 5.767, 6.101], [1.913, 13.181, 11.346]], "Te": [[6.863, 7.33, 11.94], [9.906, 9.374, 12.865], [11.565, 6.906, 6.661], [9.884, 11.722, 2.16], [10.686, 0.968, 13.826], [7.583, 2.42, 6.945], [3.053, 11.467, 7.967], [2.06, 7.651, 8.704], [10.792, 5.61, 11.412], [1.977, 3.894, 10.048], [0.823, 7.176, 12.393], [0.041, 6.306, 3.16], [3.698, 6.955, 2.47], [11.206, 2.57, 8.509]]}}, "structure_relaxed_by_dft": {"cubic_cell_side_angstrom": 13.957, "positions_angstrom": {"Ge": [[3.098, 4.295, 1.534], [0.024, 12.036, 9.351], [9.729, 3.143, 10.823], [4.539, 2.14, 1.682], [10.15, 9.22, 9.403], [0.379, 4.016, 4.488], [13.167, 0.633, 6.186], [13.155, 1.379, 10.072], [9.007, 7.136, 10.203], [12.731, 10.969, 7.196], [3.895, 9.179, 7.289], [8.206, 10.483, 0.583], [13.087, 12.39, 3.095], [1.193, 1.222, 12.772], [8.025, 3.893, 9.028], [4.088, 12.276, 10.579], [11.308, 9.463, 3.534], [10.594, 6.84, 0.441], [3.189, 12.152, 5.291], [12.017, 2.872, 5.465], [5.161, 0.465, 3.415], [11.625, 10.706, 0.463], [0.717, 2.006, 2.448], [3.561, 5.832, 4.913], [1.431, 10.053, 12.257], [3.081, 6.339, 11.242], [10.759, 9.386, 7.045], [6.577, 11.256, 9.391], [10.173, 13.873, 8.473], [7.497, 6.393, 4.763], [0.78, 12.01, 1.206], [6.749, 11.15, 3.454], [13.341, 6.994, 10.141], [4.494, 12.903, 13.872], [13.821, 7.743, 5.418], [12.474, 0.732, 2.093], [5.167, 9.369, 13.262], [9.54, 2.883, 0.855], [6.468, 0.623, 8.372], [5.178, 2.116, 10.889], [7.12, 8.721, 6.133], [3.209, 2.788, 12.294], [1.697, 6.562, 6.524], [3.917, 3.721, 8.19], [8.28, 2.628, 2.99], [6.587, 6.123, 2.314], [8.098, 6.11, 0.096], [11.169, 5.506, 3.665]], "Se": [[0.732, 13.59, 4.542], [9.01, 4.258, 4.64], [5.761, 4.33, 9.927], [0.59, 0.372, 8.157], [5.242, 9.919, 4.982], [11.293, 4.437, 1.29], [11.376, 12.918, 6.32], [5.825, 1.064, 13.936], [12.932, 9.146, 1.607], [6.769, 12.549, 7.304], [13.145, 12.168, 13.291], [2.044, 0.233, 1.012], [2.389, 10.315, 0.624], [7.15, 0.699, 10.691], [3.762, 9.832, 11.208], [6.101, 8.965, 8.533], [2.816, 3.598, 4.235], [7.968, 3.805, 13.24], [4.167, 0.425, 5.539], [4.599, 12.263, 2.464], [0.183, 10.103, 5.319], [0.845, 3.811, 0.81], [4.209, 4.769, 13.276], [11.822, 13.217, 10.267], [6.578, 11.472, 13.025], [9.826, 7.502, 2.871], [0.582, 4.502, 6.916], [10.876, 1.433, 3.768], [7.566, 0.466, 3.743], [12.315, 9.286, 10.466], [4.11, 1.206, 8.851], [8.975, 10.335, 5.778], [9.033, 11.248, 9.923], [8.443, 6.079, 8.12], [6.771, 9.18, 1.923], [6.092, 3.723, 2.833], [5.504, 5.77, 6.213], [1.766, 13.227, 11.382]], "Te": [[6.869, 7.289, 11.982], [9.909, 9.421, 12.929], [11.617, 6.959, 6.615], [9.888, 11.694, 2.259], [10.923, 0.866, 13.871], [7.614, 2.387, 6.914], [2.959, 11.592, 8.041], [2.066, 7.727, 8.823], [10.84, 5.642, 11.32], [1.96, 3.999, 10.228], [0.827, 7.225, 12.517], [0.141, 6.42, 3.133], [3.951, 6.902, 2.497], [11.288, 2.603, 8.429]]}}, "run_times": ["melt and quench on a learned NEP in LAMMPS, and an anneal on PET-MAD-S 1.6, 6 runs (100 atoms): 741 to 1,257 s each on 4 vCPUs (AMD EPYC, Intel Xeon).", "r²SCAN+rVV10 relaxation in VASP, 6 runs (100 atoms): 413 to 1,006 s each on 16 vCPUs (AMD EPYC, Intel Xeon).", "r²SCAN response to a field in VASP, with no result, 2 runs: 92 to 5,742 s each on 16 vCPUs (AMD EPYC).", "r²SCAN+rVV10 elastic constants in VASP, 6 runs (100 atoms): 644 to 1,448 s each on 16 vCPUs (AMD EPYC, Intel Xeon).", "HSE06 levels in VASP, 4 runs (100 atoms): 111 to 236 s each on 16 vCPUs (AMD EPYC, Intel Xeon).", "r²SCAN optical spectrum in VASP, 4 runs (100 atoms): 358 to 863 s each on 16 vCPUs (AMD EPYC, Intel Xeon).", "r²SCAN response to a field in VASP, 2 runs (100 atoms): 2,691 to 2,714 s each on 16 vCPUs (AMD EPYC).", "r²SCAN+rVV10 force constants in VASP, 2 runs (100 atoms): 473 to 790 s each on 16 vCPUs (AMD EPYC, Intel Xeon)."]}